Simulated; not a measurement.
{"formula": "MgV6P4", "space_group": "P-6m2", "property": "magnetic ground state among collinear orders", "method": {"name": "r²SCAN", "program": "dft", "known_error": "On metals of V to Ni other than oxides and halides in our tests, it told rightly whether a magnet has a net moment or is an antiferromagnet in 82 of 96, made strong magnets' net moments 14% too large on average, and gave moments to 13 of 22 that have no magnetic order. Its competing phases and elements may have used any of our builds. Put on one zero, their energies agreed within 0.13 meV per atom in nine of ten, but about one magnetic run in fifty ended in another state."}, "notes": ["The moments are spins alone, and a site's is that within a sphere whose radius is about 0.4 of its atom's shortest bond.", "A label such as V1 counts that element's sites, in the structure's order.", "The polarisation is averaged over about 0.1 eV.", "Moments that are too large can reverse the polarisation's sign, as they do in iron.", "In our tests r²SCAN made most magnetic metals' net moments too large, a few by over half. A weak moment can be several times too large, and even a large one may not be real."], "caution": "Some of these results are doubtful; see the notes after them.", "values": {"magnetic_order": "ferrimagnetic", "kind_of_order_is_decided_in_this_method": false, "net_moment_μB_per_formula_unit": 1.65, "magnetisation_T": 0.13, "site_moments_μB": {"Mg": 0.06, "V1": -0.75, "V2": 1.1, "P2": 0.04}, "spin_polarisation_at_fermi_level_percent": 57, "list_of_orders": [{"order": "the ground state's order (spins opposed in all of the V1–V2 pairs at 2.74 Å, none of the V1–V1 pairs at 3.00 Å, none of the V2–V2 pairs at 3.26 Å and none at 4.40 Å)", "energy_meV_per_magnetic_atom": 0}, {"order": "spins opposed in all of the V2–V2 pairs at 3.26 Å and none at 4.40 Å (0.8 μB on only half of the V)", "energy_meV_per_magnetic_atom": 8.5}, {"order": "spins opposed in all of the V1–V2 pairs at 2.74 Å, 2/3 of the V1–V1 pairs at 3.00 Å, none of the V2–V2 pairs at 3.26 Å and 2/3 at 4.40 Å", "energy_meV_per_magnetic_atom": 11.8}]}, "structure": {"cell": {"a": 7.312, "c": 3.262}, "sites": [["Mg", "1a", 0, 0, 0], ["V", "3j", 0.5298, 0.4702, 0], ["V", "3k", 0.2005, 0.7995, 0.5], ["P", "1c", "1/3", "2/3", 0], ["P", "3k", 0.8192, 0.1808, 0.5]], "relaxed_in": "r²SCAN", "starting_structure": "a calculated one from the Open Quantum Materials Database"}, "ground_state": {"method": "r²SCAN", "program": "dft", "energy_above_hull_meV_per_atom": 93}, "notes_on_the_results": {"notes": ["By their coarse meshes of k-points, the list's energies can be several meV off.", "The magnetic order is undecided, since the lowest states are too close to rank with confidence. One of them has opposed spins and no net moment, and the values are for another. Spins are opposed in all of the V1–V2 pairs at 2.74 Å and in none of the V2–V2 pairs at 2.91 Å.", "This is the lowest state found from 16 collinear starts. The list's distances and energies, per V, are from rougher runs with fewer k-points, on the structure relaxed from parallel spins. Some spins of a parallel start turned over by themselves, so there is no relaxed parallel state to compare with. The list leaves out further states, from +20 up."]}}